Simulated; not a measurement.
{"formula": "Y2Cu3AuGa4", "space_group": "P-4m2", "property": "electric field gradients and quadrupole couplings", "method": {"name": "r²SCAN", "program": "dft", "known_error": "These runs use's own PAW data, which differ from the ground state's."}, "notes": ["The gradients are for atoms at rest. Vzz is the tensor's principal value of largest size. A coupling is the size of eQVzz/h, for the isotope's tabulated quadrupole moment Q (Stone, IAEA, INDC(NDS)-0833, 2021). A site's number counts its element's sites in the structure's order.", "Spin–orbit coupling is left out, which can move the gradients at and beside Au. In our tests it moved some heavy elements' by next to nothing, and Bi's in Bi₂Se₃ by over half."], "structure": {"cell": {"a": 4.13, "c": 10.207}, "sites": [["Y", "2g", 0, 0.5, 0.2552], ["Cu", "1a", 0, 0, 0], ["Cu", "2g", 0, 0.5, 0.6279], ["Au", "1b", 0.5, 0.5, 0], ["Ga", "1c", 0.5, 0.5, 0.5], ["Ga", "1d", 0, 0, 0.5], ["Ga", "2g", 0, 0.5, 0.8575]], "relaxed_in": "r²SCAN", "starting_structure": "a calculated one from the Alexandria database"}, "values": {"sites": {"Y": {"Vzz_1e21_V_per_m2": 2.73, "asymmetry": 0.18}, "Cu1": {"Vzz_1e21_V_per_m2": -0.33, "asymmetry": 0.0, "isotope": "63Cu", "quadrupole_coupling_size_MHz": 1.78, "highest_NQR_line_MHz": 0.888}, "Cu2": {"Vzz_1e21_V_per_m2": 0.57, "asymmetry": 0.09, "isotope": "63Cu", "quadrupole_coupling_size_MHz": 3.05, "highest_NQR_line_MHz": 1.53}, "Au": {"Vzz_1e21_V_per_m2": -7.23, "asymmetry": 0.0, "Vzz_axis": "along c", "isotope": "197Au", "quadrupole_coupling_size_MHz": 95.6, "highest_NQR_line_MHz": 47.8}, "Ga1": {"Vzz_1e21_V_per_m2": -4.18, "asymmetry": 0.0, "isotope": "69Ga", "quadrupole_coupling_size_MHz": 17.3, "highest_NQR_line_MHz": 8.65}, "Ga2": {"Vzz_1e21_V_per_m2": -4.12, "asymmetry": 0.0, "isotope": "69Ga", "quadrupole_coupling_size_MHz": 17.0, "highest_NQR_line_MHz": 8.52}, "Ga3": {"Vzz_1e21_V_per_m2": 0.71, "asymmetry": 0.36, "isotope": "69Ga", "quadrupole_coupling_size_MHz": 2.94, "highest_NQR_line_MHz": 1.5}}}, "ground_state": {"method": "r²SCAN", "program": "dft", "energy_above_hull_meV_per_atom": 30, "magnetic_order": "none"}, "notes_on_the_results": {"notes": ["By Löwdin's projections in the DFT code, Au's d orbitals hold 9.56 electrons, and dxy + dx²−y² − (dxz + dyz)/2 − dz² is +0.03, with z along the axis of Vzz. These counts move charge from anions to cations, so they compare only between sites with like neighbours, and to about 0.03 electron. A positive imbalance makes Vzz more positive, but uneven p orbitals, which aren't counted, often outweigh it.", "The gradient at Au is less sure than the known error says. Those of linear gold(I) were 11 to 38% too small, and those of square-planar gold(III) up to 1.9 mm/s off, most of all where the measured one is near zero.", "At Y, Cu1, Cu2, Ga1, Ga2 and Ga3, a coarser mesh of k-points may change the gradient by up to a quarter, or by 0.04 × 10²¹ V/m² where it is small."]}, "run_times": {"this_property": ["r²SCAN single point with electric field gradients (10 atoms, 2,250 k-points): 4.1 min on 4 vCPUs (Intel Xeon).", "r²SCAN single point with electric field gradients on a coarser k-mesh as a check (10 atoms, 1,024 k-points): 38 s on 4 vCPUs (Intel Xeon).", "r²SCAN single point (10 atoms, 486 k-points): 55 s on 4 vCPUs (AMD EPYC).", "Together these used 23 vCPU-minutes."]}}